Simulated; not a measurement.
{"conductor": "CoSi2 (fluorite)", "boundary": "Σ3 (112)[1-10] symmetric tilt boundary", "disorientation_deg": 60.0, "guest": "B in place of Si", "series": ["The resistance that guests add to the Σ3 (112)[1-10] symmetric tilt boundary of CoSi2 (fluorite)", "The resistance that B adds to conductors' grain boundaries"], "method": "Landauer transmission at zero bias between two semi-infinite perfect crystals, from plane-wave PAW DFT in our DFT code, in r²SCAN, PBEsol and LAK (the meta-GGA of Lebeda, Aschebrock and Kümmel), all on one structure. The junction's potential comes from a slab of 135 atoms, with about 15 Å or more of each crystal, k-points that span 38 Å or more, a Gaussian smearing of 0.1 eV and no search for lower electronic states. Each crystal's potential comes from a bulk run of its own. The plane waves fade out smoothly around 510 eV in r²SCAN, 390 eV in PBEsol and 570 eV in LAK. The conductance per area, G, is averaged over the electrons' energies at 300 K, with the atoms at rest, and is summed over 650 inequivalent k-points in r²SCAN, which the program refined. With G₁ and G₂ the perfect crystals' ballistic conductances, the specific resistance is 1/G − (1/G₁ + 1/G₂)/2, a formula that takes the arriving electrons' directions to be randomised. 1 fΩ m² is 10⁻¹⁵ Ω m². Those sizes and methods are of the cell with 2.89 guests per nm². The clean boundary has the same cutoffs, in its own repeat.", "structure_found_by": "The clean boundary is flat, ordered and at 0 K. 869 trials on interatomic potentials, ranked by the learned potential PET-MAD, proposed its forms, at the crystal's own composition. r²SCAN relaxed the best in a periodic bicrystal, whose boundaries are about 12 Å apart, and this is the lowest that ended soundly, or the simplest that ties with it. It was then set between two perfect crystals at r²SCAN's lattice, which were held at the offset of that bicrystal's grains, and r²SCAN relaxed the 19 Å between them again, in a slab with about 7 Å or more of each. At 0.96 guests per nm², a learned potential proposed the guest's sites, r²SCAN relaxed 6 of them, and the lowest sound one was taken. Each denser cell starts from that site in a smaller repeat, with no new search, so it needn't be the lowest form at its coverage, and whether it would form wasn't calculated. Every cell was relaxed as a bicrystal with guests at one of its two boundaries, whose grains could part and slide, and then between perfect crystals as the clean one was. The guests are an ordered array, and not a random one. The dilute guest had no moment over 0.1 μB, so no cell has spin.", "tests": "On 15 ordered grain boundaries in 11 conductors, 25 Å of each crystal in the slab changed the resistance by at most 0.5%. Relaxing a region about 10 Å thicker around each of those boundaries changed its resistance by at most 2%. As a second code, SIESTA with TBtrans repeated 200 of our smaller ordered boundaries in PBEsol, on the same structures and by the same formula. Of those, 95 had a guest, and 183 were drawn at random. It gave no result on 2 more. Our DFT code's whole resistance differed from SIESTA's by a median 1.3%, and by at most 20%. In seven null tests, in which the guest was the host's own atom in a shaken supercell, the resistance came within 1.5% of the clean boundary's, and our margin for a real change is twice that. Without the refined run, what the guests add in the main method moved by a median 0.2% of the clean boundary's resistance, and by at most 3%, in 51 cells of 19 cases. A null test at copper's coherent twin was then 3.6% off, so without that run the margin is 7% at a boundary that reflects under a tenth.", "lab_check": "We found no usable measurement of what a known amount of an impurity adds to a boundary's resistance. On elemental metals' clean boundaries this method missed its lab check, as in earlier studies, since real polycrystals resisted up to several times as much.", "the_dilute_site": {"about": "In r²SCAN, PBEsol and RPBE, on r²SCAN's structures, scaled to each method's lattice, at a fixed length and at 0 K. A negative energy favours the boundary over the guest's lowest such site in the bulk. In 20 tests, twice the area moved such an energy by about 0.04 eV on average (3 to 6% of the mean size), and by 0.2 eV at most. The lab check above isn't of these energies.", "sort": "in place of Si", "distance_from_the_boundary's_plane_A": 1.53, "segregation_energy_eV": {"r²SCAN": -0.94, "PBEsol": -0.92, "RPBE": -0.73}}, "by_coverage": [{"guests_per_nm2": 0.96, "guests'_spacing_along_their_rows_and_between_those_A": [9.2, 11.3], "doubts": ["Some of these results are doubtful; see the notes after them."], "results": {"r²SCAN": {"specific_resistance_fOhm_m2": 1.79, "conductance_per_fOhm_m2": 0.3307, "perfect_crystal's_ballistic_conductance_per_fOhm_m2": 0.811, "percent_of_channels_reflected": 59.2, "program's_estimate_of_the_k_sum's_error_in_the_conductance_percent": 0.7}, "PBEsol": {"specific_resistance_fOhm_m2": 1.7, "conductance_per_fOhm_m2": 0.3421, "perfect_crystal's_ballistic_conductance_per_fOhm_m2": 0.817, "percent_of_channels_reflected": 58.1, "program's_estimate_of_the_k_sum's_error_in_the_conductance_percent": 0.6}, "LAK": {"specific_resistance_fOhm_m2": 1.87, "conductance_per_fOhm_m2": 0.3211, "perfect_crystal's_ballistic_conductance_per_fOhm_m2": 0.806, "percent_of_channels_reflected": 60.1, "program's_estimate_of_the_k_sum's_error_in_the_conductance_percent": 0.5}}, "clean_boundary's_specific_resistance_fOhm_m2": {"r²SCAN": 1.71, "PBEsol": 1.6, "LAK": 1.8}, "added_resistance_fOhm_m2": {"r²SCAN": 0.08, "PBEsol": 0.1, "LAK": 0.07}, "added_as_percent_of_the_clean": {"r²SCAN": 5, "PBEsol": 6, "LAK": 4}, "agreement": "All 3 methods with a value have it raise the resistance, by 4% to 6%.", "in_r²SCAN": {"guest's_neighbours_within_1.25_times_its_shortest_bonds_A": {"Co": [1.95, 2.02, 2.14, 2.14], "Si": [2.28, 2.34, 2.34]}, "widening_over_the_clean_boundary_A": -0.05, "grains'_slide_from_the_start_A": 0.07, "largest_change_in_a_distance_under_3.5_A_from_the_start_A": 0.08, "guest's_Bader_charge_e": -0.3}, "notes_on_the_results": {"doubts": ["In r²SCAN and PBEsol and LAK this cell or the clean one lacks the second, refined self-consistent run, so their difference is less sure."]}}, {"guests_per_nm2": 2.89, "guests'_spacing_along_their_rows_and_between_those_A": [3.8, 9.2], "doubts": ["Some of these results are doubtful; see the notes after them."], "results": {"r²SCAN": {"specific_resistance_fOhm_m2": 1.91, "conductance_per_fOhm_m2": 0.3187, "perfect_crystal's_ballistic_conductance_per_fOhm_m2": 0.812, "percent_of_channels_reflected": 60.7, "program's_estimate_of_the_k_sum's_error_in_the_conductance_percent": 0.8}, "PBEsol": {"specific_resistance_fOhm_m2": 1.85, "conductance_per_fOhm_m2": 0.3258, "perfect_crystal's_ballistic_conductance_per_fOhm_m2": 0.818, "percent_of_channels_reflected": 60.2, "program's_estimate_of_the_k_sum's_error_in_the_conductance_percent": 0.8}, "LAK": {"specific_resistance_fOhm_m2": 1.97, "conductance_per_fOhm_m2": 0.3118, "perfect_crystal's_ballistic_conductance_per_fOhm_m2": 0.807, "percent_of_channels_reflected": 61.3, "program's_estimate_of_the_k_sum's_error_in_the_conductance_percent": 0.7}}, "clean_boundary's_specific_resistance_fOhm_m2": {"r²SCAN": 1.71, "PBEsol": 1.6, "LAK": 1.8}, "added_resistance_fOhm_m2": {"r²SCAN": 0.2, "PBEsol": 0.24, "LAK": 0.16}, "added_as_percent_of_the_clean": {"r²SCAN": 12, "PBEsol": 15, "LAK": 9}, "agreement": "All 3 methods with a value have it raise the resistance, by 9% to 15%.", "in_r²SCAN": {"guest's_neighbours_within_1.25_times_its_shortest_bonds_A": {"Co": [1.96, 2.03, 2.25, 2.25], "Si": [2.32, 2.44, 2.44]}, "widening_over_the_clean_boundary_A": -0.16, "grains'_slide_from_the_start_A": 0.16, "largest_change_in_a_distance_under_3.5_A_from_the_start_A": 0.41, "guest's_Bader_charge_e": -0.25}, "notes_on_the_results": {"doubts": ["In r²SCAN and PBEsol and LAK this cell or the clean one lacks the second, refined self-consistent run, so their difference is less sure."]}}], "the_boundary": {"about": "In r²SCAN, for the clean boundary in the periodic bicrystal. A bond joins unlike atoms within 2.88 Å. An atom is disturbed if its neighbours lie, as a root mean square, over a tenth of the shortest bond from their places in either grain.", "lattice_constants_A": [5.316, 5.316, 5.316], "energy_J_m2": 0.712, "excess_volume_A3_per_A2": 0.14, "repeat's_area_A2": 34.6, "the_boundary's_plane_is": "no mirror or glide plane", "disturbed_atoms_per_nm2": 43.3, "net_bonds_missing_per_nm2": 2.9, "shortest_distances_A": {"bicrystal": {"Co–Co": 2.41, "Co–Si": 2.22, "Si–Si": 2.42}, "bulk": {"Co–Co": 3.76, "Co–Si": 2.3, "Si–Si": 2.66}}}, "structure_at_2.89_guests_per_nm2": {"guest's_place_among_the_atoms_between_counted_from_0": 29, "repeat_in_the_plane_A": [[3.7587, 0.0, 0.0], [0.0, 9.2068, 0.0]], "lower_crystal": {"fills_the_heights_below_A": 2.693, "vectors_A": [[-3.7587, 0.0, 0.0], [0.0, -9.2068, 0.0], [1.8793, -3.0689, 1.085]], "atoms_A": [["Co", 2.819, 8.019, 6.491], ["Si", 2.819, 8.786, 8.661], ["Si", 2.819, 10.321, 13.001]]}, "atoms_between_A": [["Si", 0.94, 1.114, 3.244], ["Si", 0.94, 5.71, 3.241], ["Co", 0.94, 8.016, 3.228], ["Si", 2.819, 7.237, 4.304], ["Si", 2.819, 2.628, 4.336], ["Co", 2.819, 4.93, 4.313], ["Si", 0.94, 4.162, 5.388], ["Si", 0.94, 8.775, 5.399], ["Co", 0.94, 1.863, 5.44], ["Co", 2.819, 8.006, 6.47], ["Si", 2.819, 5.699, 6.475], ["Si", 2.819, 1.112, 6.537], ["Si", 0.94, 7.239, 7.545], ["Co", 0.94, 4.924, 7.549], ["Si", 0.94, 2.614, 7.625], ["Si", 2.82, 8.772, 8.615], ["Si", 2.82, 4.165, 8.65], ["Co", 2.82, 1.858, 8.762], ["Si", 0.94, 5.691, 9.671], ["Co", 0.94, 8.018, 9.728], ["Si", 0.94, 1.094, 9.864], ["Si", 2.82, 7.229, 10.68], ["Co", 2.82, 4.954, 10.815], ["Si", 2.82, 2.478, 10.941], ["Si", 0.94, 4.05, 11.674], ["Si", 0.94, 8.462, 11.927], ["Co", 0.94, 1.78, 12.155], ["Si", 2.82, 6.237, 12.92], ["Co", 2.82, 3.757, 12.979], ["B", 2.82, 1.774, 13.389], ["Co", 0.941, 7.159, 13.902], ["Si", 0.941, 0.361, 14.049], ["Si", 0.941, 4.811, 14.11], ["Si", 2.821, 7.888, 15.094], ["Si", 2.82, 3.254, 15.18], ["Co", 2.821, 0.963, 15.176], ["Si", 0.941, 6.4, 16.158], ["Co", 0.941, 4.071, 16.226], ["Si", 0.941, 1.756, 16.283], ["Co", 2.821, 7.123, 17.271], ["Si", 2.821, 4.83, 17.319], ["Si", 2.821, 0.215, 17.346], ["Si", 0.941, 7.888, 18.379], ["Si", 0.941, 3.302, 18.409], ["Co", 0.941, 0.99, 18.425], ["Si", 2.821, 1.775, 19.489], ["Si", 2.821, 6.381, 19.472], ["Co", 2.821, 4.075, 19.488], ["Si", 0.942, 4.844, 20.564], ["Si", 0.942, 0.236, 20.591], ["Co", 0.942, 7.145, 20.563]], "upper_crystal": {"fills_the_heights_above_A": 21.114, "vectors_A": [[3.7587, 0.0, 0.0], [0.0, 9.2068, 0.0], [-1.8793, 3.0689, 1.085]], "atoms_A": [["Co", 0.942, 10.221, 11.891], ["Si", 0.942, 9.454, 14.061], ["Si", 0.942, 7.92, 18.402]]}}, "run_times": ["r²SCAN relaxation between two leads, in our DFT code (87 atoms): 24 s on one H200.", "r²SCAN relaxation of a bicrystal and its third vector, in our DFT code (198 atoms): 251 s on 32 vCPUs (AMD EPYC 9755).", "r²SCAN relaxation of a bicrystal and its third vector, in our DFT code (198 atoms): 11 s on one H100.", "r²SCAN relaxation between two leads, in our DFT code (261 atoms): 27 s on one H100.", "r²SCAN transmission in our DFT code, 3 runs (135 to 405 atoms): 70 to 423 s each on one H100.", "PBEsol transmission in our DFT code, 2 runs (135 to 405 atoms): 85 to 316 s each on one H100.", "LAK transmission in our DFT code, 3 runs (135 to 405 atoms): 63 to 568 s each on one H100.", "PBEsol transmission in our DFT code (135 atoms): 467 s on 32 vCPUs (AMD EPYC).", "r²SCAN relaxation of a bicrystal and its third vector, in our DFT code, 2 runs (66 atoms): 37 to 127 s each on 16 vCPUs (AMD EPYC, AMD EPYC 9755).", "r²SCAN relaxation between two leads, in our DFT code (87 atoms): 157 s on 32 vCPUs (AMD EPYC 9755)."]}